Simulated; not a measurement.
{"formula": "Co4IrS8", "space_group": "C2/m", "property": "electric field gradients and quadrupole couplings", "method": {"name": "r²SCAN", "program": "dft", "known_error": "These runs use the DFT code's usual PAW data, as the ground state did."}, "notes": ["The gradients are for atoms at rest. Vzz is the tensor's principal value of largest size. A coupling is the size of eQVzz/h, for the isotope's tabulated quadrupole moment Q (Stone, IAEA, INDC(NDS)-0833, 2021). A site's number counts its element's sites in the structure's order.", "Spin–orbit coupling is left out, which can move the gradients at and beside Ir. In our tests it moved some heavy elements' by next to nothing, and Bi's in Bi₂Se₃ by over half.", "The gradients are those of the magnetic state, whose order, uneven filling of the orbitals or slight distortion can give a site a gradient or an asymmetry that the structure's symmetry forbids. Where it makes a site's atoms differ, the largest is given. An NQR line leaves out the hyperfine field of that order, which would split it.", "The gradient at Ir depends on how its open d shell is filled, which spin–orbit coupling, left out here, can change. In our tests on four salts of Fe with nearly degenerate d orbitals, the splittings were mostly 1.6 to 3 times too large.", "The remaining notes are on the crystal's structure and ground state.", "The magnetic orders were compared without spin–orbit coupling, which is strong on Ir, and can change which is lowest.", "r²SCAN can give a metal moments that are too large, or that the real one lacks, and can choose the wrong order."], "caution": "Some of these results are doubtful; see the notes after them.", "structure": {"cell": {"a": 10.315, "b": 6.726, "c": 7.707, "beta": 131.34}, "sites": [["Co", "4g", 0, 0.2654, 0], ["Co", "4i", 0.2692, 0, 0.5098], ["Ir", "2c", 0, 0, 0.5], ["S", "4i", 0.0191, 0, 0.8263], ["S", "4i", 0.4625, 0, 0.1616], ["S", "8j", 0.2215, 0.2423, 0.6677]], "relaxed_in": "r²SCAN", "starting_structure": "a calculated one from the Alexandria database"}, "values": {"sites": {"Co1": {"Vzz_1e21_V_per_m2": -2.95, "asymmetry": 0.8, "isotope": "59Co", "quadrupole_coupling_size_MHz": 29.9, "highest_NQR_line_MHz": 5.98}, "Co2": {"Vzz_1e21_V_per_m2": 3.01, "asymmetry": 0.88, "isotope": "59Co", "quadrupole_coupling_size_MHz": 30.5, "highest_NQR_line_MHz": 6.0}, "Ir": {"Vzz_1e21_V_per_m2": 7.08, "asymmetry": 0.42, "Vzz_axis": "along a", "isotope": "191Ir", "quadrupole_coupling_size_MHz": 140, "highest_NQR_line_MHz": 71.8}, "S1": {"Vzz_1e21_V_per_m2": 7.07, "asymmetry": 0.15, "isotope": "33S", "quadrupole_coupling_size_MHz": 11.9, "highest_NQR_line_MHz": 5.95}, "S2": {"Vzz_1e21_V_per_m2": -3.46, "asymmetry": 0.01, "isotope": "33S", "quadrupole_coupling_size_MHz": 5.8, "highest_NQR_line_MHz": 2.9}, "S3": {"Vzz_1e21_V_per_m2": 5.52, "asymmetry": 0.31, "isotope": "33S", "quadrupole_coupling_size_MHz": 9.26, "highest_NQR_line_MHz": 4.7}}}, "ground_state": {"method": "r²SCAN", "program": "dft", "energy_above_hull_meV_per_atom": 81, "magnetic_order": "antiferromagnetic", "kind_of_order_is_decided_in_this_method": false}, "notes_on_the_results": {"notes": ["By Löwdin's projections in the DFT code, Ir's d orbitals hold 7.76 electrons, and dxy + dx²−y² − (dxz + dyz)/2 − dz² is +0.17, with z along the axis of Vzz. These counts move charge from anions to cations, so they compare only between sites with like neighbours, and to about 0.03 electron. A positive imbalance makes Vzz more positive, but uneven p orbitals, which aren't counted, often outweigh it.", "The gradient at Ir is less sure than the known error says.", "At Co1, Co2, S1, S2 and S3, a coarser mesh of k-points may change the gradient by up to a quarter, or by 0.04 × 10²¹ V/m² where it is small.", "Where the asymmetry is near 1, Vzz's sign and axis say little.", "The remaining notes are on the crystal's structure and ground state.", "The magnetic order is undecided, since the lowest states are too close to rank with confidence.", "The ground state's bands, in r²SCAN, touch or overlap only slightly, and that functional can close a real gap."]}, "run_times": {"this_property": ["r²SCAN single point with electric field gradients (26 atoms, 288 k-points, spin-polarised): 4.0 min on 16 vCPUs (Intel Xeon).", "r²SCAN single point with electric field gradients on a coarser k-mesh as a check (26 atoms, 128 k-points, spin-polarised): 93 s on 16 vCPUs (Intel Xeon).", "r²SCAN single point (26 atoms, 256 k-points, spin-polarised): 3.5 min on 16 vCPUs (AMD EPYC).", "Together these used 2.4 vCPU-hours."]}}